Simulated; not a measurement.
{"formula": "Sr4Ru3O10", "space_group": "Cmce", "property": "pair of antisites", "of": {"defect": "Ru and Sr on each other's sites", "ends_as": "another defect, in which an exchanged atom lies far from the site that it was given", "charge": 0}, "method": {"name": "r²SCAN supercell, relaxed in a fixed cell", "program": "dft", "known_error": "It wasn't checked against measurement; in seven tests a larger cell changed it by up to 0.34 eV, and may change it by more where the two atoms aren't neighbours or leave their sites."}, "notes": ["Two nearby atoms of unlike elements, from among Ru and Sr, were exchanged in a ferromagnetic supercell of 136 atoms that repeats every 11.0 Å, and all atoms were relaxed in the fixed cell.", "An element's sites are numbered in the order in which the structure lists them.", "The remaining notes are on the crystal's structure and ground state.", "Without a U, r²SCAN can turn an insulating oxide or halide with moments into a metal.", "r²SCAN can give a metal moments that are too large, or that the real one lacks, and can choose the wrong order."], "caution": "Some of these results are doubtful; see the notes after them.", "structure": {"cell": {"a": 28.709, "b": 5.509, "c": 5.509}, "sites": [["Sr", "8d", 0.2961, 0, 0], ["Sr", "8d", 0.4303, 0, 0], ["Ru", "4a", 0, 0, 0], ["Ru", "8d", 0.1401, 0, 0], ["O", "8d", 0.0686, 0, 0], ["O", "8d", 0.2103, 0, 0], ["O", "8f", 0, 0.2031, 0.2969], ["O", "16g", 0.1389, 0.2145, 0.7146]], "relaxed_in": "r²SCAN", "starting_structure": "a measured one from the Crystallography Open Database"}, "values": {"energy_to_exchange_two_nearby_atoms_eV": 4.65}, "ground_state": {"method": "r²SCAN", "program": "dft", "energy_above_hull_meV_per_atom": 0, "magnetic_order": "ferromagnetic", "kind_of_order_is_decided_in_this_method": false}, "notes_on_the_results": {"notes": ["The cheapest pair is Ru2–Sr1 (3.31 Å), whose exchange takes 4.65 eV.", "The exchanged Ru ends 1.0 Å from the site that it was given, so the energy is that of what the swap turns into, and not of a plain pair of antisites. The distances that shorten by 0.4 Å or more, to under 3.6 Å, are 1 O–Ru from 2.76 to 1.90 Å, 2 O–Ru from 2.48 to 1.95 Å, 1 Ru–Sr from 3.82 to 3.16 Å, 2 Ru–Sr from 3.86 to 3.33 Å, 1 O–Ru from 2.76 to 2.13 Å, 1 O–Sr from 4.61 to 3.40 Å and 3 more, which may include new bonds. Besides, 1 Ru and 2 O move by 0.7 to 1.1 Å.", "The exchanged atoms' moments: Ru −1.5 μB, against +1.1 on its own site. Each is counted in a sphere whose size follows the atom's shortest bond, so part of a change can come from that. It changes the crystal's net moment by −4.00 μB.", "A learned potential (PET-OMat) finds the crystal itself ready to distort, which may be its own error, so DFT started from the undistorted crystal. Other minima weren't looked for, and one may be lower. Also relaxed: Ru1–Sr1 (6.47 Å), 0.51 eV higher; Ru1–Sr2 (3.40 Å), 1.10 eV higher; Ru2–Sr2 (3.42 Å), 1.44 eV higher. That comparison is only on the relaxation's coarser k-points.", "The remaining notes are on the crystal's structure and ground state.", "The magnetic order is undecided, since the lowest states are too close to rank with confidence.", "The ground state leaves out spin–orbit coupling, which is strong on Ru, and can change or remove the moments, and with them the order and any gap."]}, "run_times": {"this_property": ["Choice of a supercell: 2 s on 16 vCPUs (Intel Xeon).", "The learned potential PET-OMat, relaxations of a supercell with an antisite pair (136 atoms, 4 defect positions): 2.4 min on 16 vCPUs (AMD EPYC).", "r²SCAN relaxation in a fixed cell, 8 runs (136 atoms, 15 k-points, spin-polarised): from 7.9 min (5 steps) to 14 min (12 steps) on 16 vCPUs, summing to 83 min.", "r²SCAN relaxation in a fixed cell (136 atoms, 15 k-points, spin-polarised, 6 steps): 13 s on one H100 GPU.", "r²SCAN single point, 4 runs (136 atoms, 15 k-points, spin-polarised): 9 to 10 s each on one H100 GPU, summing to 37 s.", "r²SCAN single point, 2 runs (34 atoms, spin-polarised): 39 s (60 k-points) and 87 s (400 k-points) on 16 vCPUs.", "r²SCAN single point (136 atoms, 100 k-points, spin-polarised): 14 min on 32 vCPUs (AMD EPYC).", "Together these used 31 vCPU-hours and 50 s of an H100.", "Its runs, timed or not, include those on the perfect crystal."]}}